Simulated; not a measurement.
{"formula": "C11H11IN4O", "space_group": "P-1", "property": "Bader charges", "method": {"name": "r²SCAN+rVV10, with Bader's analysis of the density", "program": "our DFT code", "known_error": "In our tests on over 100 crystals, our DFT code's and VASP's mean charges of an element differed by 0.01 e in the median, and by about 0.3 e at most, in perchlorates, where our DFT code's match a calculation with all the electrons."}, "notes": ["Sites are numbered by element in the order of the structure's list, and are given only where an element's atoms differ by 0.05 e or more.", "A Bader charge is not an oxidation state: in a salt it's usually smaller, and in an alloy it also counts how the atoms share the space.", "Our own script averages the atoms' charges, and gives any maximum of the density on a bond between two like atoms of a non-metal or metalloid to those atoms.", "The values leave out spin–orbit coupling.", "The remaining notes are on the crystal's structure and ground state.", "With spin–orbit coupling a gap in r²SCAN+rVV10 is usually too narrow, so it needn't be nearer the real one than the gap without."], "caution": "The crystal's structure or ground state is in some doubt; see the notes after the results.", "values": {"mean_charges_e": {"C": 0.4, "H": 0.17, "O": -1.22, "N": -1.06, "I": -0.73}, "charges_of_unlike_sites_e": {"C1": -0.03, "C2": -0.03, "C3": -0.01, "C4": -0.04, "C5": 1.76, "C6": 0.0, "C7": 0.63, "C8": 1.4, "C9": 0.36, "C10": -0.01, "C11": 0.34, "H1": 0.51, "H2": 0.08, "H3": 0.04, "H4": 0.11, "H5": 0.07, "H6": 0.09, "H7": 0.13, "H8": 0.11, "H9": 0.08, "H10": 0.54, "H11": 0.06, "N1": -1.28, "N2": -0.9, "N3": -0.76, "N4": -1.29}, "mean_basin_volumes_Å3": {"C": 9.0, "H": 5.7, "O": 16.5, "N": 12.8, "I": 56.8}}, "structure": {"cell": {"a": 7.292, "b": 8.341, "c": 10.163, "alpha": 98.25, "beta": 103.33, "gamma": 99.79}, "sites": [["C", "2i", 0.0854, 0.4108, 0.2039], ["C", "2i", 0.0947, 0.2214, 0.0056], ["C", "2i", 0.0966, 0.7741, 0.0585], ["C", "2i", 0.1054, 0.5849, 0.8591], ["C", "2i", 0.1691, 0.9307, 0.7204], ["C", "2i", 0.186, 0.3156, 0.1365], ["C", "2i", 0.1821, 0.872, 0.1932], ["C", "2i", 0.1971, 0.1176, 0.9354], ["C", "2i", 0.1824, 0.7463, 0.5367], ["C", "2i", 0.1964, 0.6757, 0.9901], ["C", "2i", 0.3826, 0.8015, 0.6386], ["H", "2i", 0.0692, 0.1483, 0.4482], ["H", "2i", 0.1579, 0.4834, 0.3057], ["H", "2i", 0.1166, 0.6182, 0.537], ["H", "2i", 0.1826, 0.5092, 0.8049], ["H", "2i", 0.1853, 0.7593, 0.4323], ["H", "2i", 0.3348, 0.3152, 0.1831], ["H", "2i", 0.3282, 0.8678, 0.2472], ["H", "2i", 0.3436, 0.6725, 0.0407], ["H", "2i", 0.4421, 0.6952, 0.664], ["H", "2i", 0.4332, 0.9415, 0.8519], ["H", "2i", 0.4837, 0.8816, 0.5993], ["O", "2i", 0.3616, 0.1021, 0.9842], ["N", "2i", 0.0744, 0.8596, 0.5926], ["N", "2i", 0.0896, 0.0292, 0.8034], ["N", "2i", 0.0969, 0.9651, 0.2606], ["N", "2i", 0.3407, 0.8953, 0.7577], ["I", "2i", 0.3782, 0.3181, 0.642]], "relaxed_in": "r²SCAN+rVV10", "starting_structure": "a measured one from the Crystallography Open Database"}, "ground_state": {"method": "r²SCAN+rVV10", "program": "our DFT code", "energy_above_hull_meV_per_atom": 220, "magnetic_order": "none"}, "notes_on_the_results": {"notes": ["The remaining notes are on the crystal's structure and ground state.", "Its volume ends 5% smaller than in the measured structure from which it began. The calculation leaves out thermal and zero-point expansion.", "In our tests on crystals of molecules, so narrow a gap in r²SCAN+rVV10 was typically 25 to 40% narrower than HSE06's, which may itself be too narrow."]}, "run_times": {"this_property": ["Our DFT code, r²SCAN+rVV10 single point with Bader charges (56 atoms, 72 k-points): 39 s on 16 vCPUs (AMD EPYC)."]}}